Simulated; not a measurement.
{"material": "amorphous SiO₂/largely crystalline HfO₂ with an oxide layer of 75% Sn and 25% Lu", "family": "dipole layers between amorphous silica and largely crystalline hafnia", "design": {"dopant": "Lu", "codopant": "Sn", "share": 75}, "added_cations_1e14_per_cm2": {"Lu": 1.81, "Sn": 5.44}, "method": "Learned potentials made this structure. NEP89 quenched the two films, and PET-MAD relaxed them, and then, with every mass set to 25 u, melted the middle of the stack at 5000 K, held it at 3200 K for 4.5 ps, cooled it to 1400 K in 9 ps and then to 100 K, and relaxed it. r²SCAN at 500 eV (PAW, Γ point, dipole correction) then relaxed it for up to 12 steps, towards 0.12 eV/Å. Atoms tagged 0 stayed where the potentials put them, and those tagged 2 moved as one body. The undoped stacks' and crystalline oxides' values were calculated beforehand in the DFT code, with the same PAW files. A threshold shift is the vacuum step of a blank, which is the same stack with a layer of HfO₂, less this stack's.", "check_against_measurements": "This method missed its check: for six elements, differences between mean shifts were 0.32 V off, where 0.25 was allowed and predicting no change gives 0.44. That supports a large change's direction, and not its size. The other quantities are unchecked. No measured shift was compared for Lu. No measured shift was compared for Sn.", "limits": "There is no silicon channel, gate metal or fixed charge, and the layer was put at the interface by hand. The potentials have no explicit long-range electrostatics. PET-MAD's energies favour large dipoles more than r²SCAN's do, so it probably exaggerates differences between layers. The slab's free faces can set its gap. The melt's height is fixed by an assumed volume for each oxide, which the added thickness mostly repeats.", "note": "This is one small glass. Its step scatters from glass to glass by 0.6 to 1.2 V, depending on the layer, so only the mean of many is a prediction. A state's shares are as the DFT code divides it among the atoms, and another division would give other shares.", "zero_of_the_shifts": "The blank only adds HfO₂ to HfO₂, which should shift nothing, yet its vacuum step lies 0.26 ± 0.05 V from that of the stack with no layer, for an unknown cause. So the zero of these shifts is unsure by about that much, and those from the blank were mostly more negative than the measured ones. This layer's mean shift is negative from the blank and positive from the stack with no layer, so the calculation doesn't show which way it moves a threshold.", "threshold_shift_of_all_cells_V": {"mean": -0.09, "standard_error": 0.071, "cells": 122, "mean_from_the_stack_with_no_layer": 0.162}, "r2SCAN": {"vacuum_step_hafnia_less_silica_eV": -1.454, "slab_gap_eV": 2.874, "highest_filled_state_shares": {"Si": 0.02, "O": 0.92, "Hf": 0.0, "Sn": 0.01, "Lu": 0.05}, "lowest_empty_state_shares": {"Si": 0.05, "O": 0.59, "Hf": 0.01, "Sn": 0.33, "Lu": 0.01}, "threshold_shift_V": -0.151, "largest_force_left_eV_per_angstrom": 0.769, "dopants": {"Lu": {"effective_coordination_number": 5.33, "oxygen_bond_angstrom": 2.232, "share_of_its_oxygens_on_Si": 0.4, "share_of_its_oxygens_on_Hf": 0.6}, "Sn": {"effective_coordination_number": 4.63, "oxygen_bond_angstrom": 2.008, "share_of_its_oxygens_on_Si": 0.71, "share_of_its_oxygens_on_Hf": 0.21}}, "Si_O_Si_bridges": 37, "oxygens_on_one_Si": 22, "O_O_bonds": 0}, "structure_from_the_learned_potentials": {"cell_angstrom": [10.5, 10.5, 30.0], "elements": "Si Si O O Si O O Si O Si Si Si O O O O Si Si O O O O Si O O O O O Si O Si O O O O O Si O Si O Si O O O O O O O O O Si O Si Si Si Si O Si O O O O O Si Si O O O O O O Si O Hf O Hf O O O O O O O O O Hf O Hf Hf O O O O O O Hf Hf O Hf Hf O O O O O O Hf Hf O Hf Hf Hf O O Hf O Hf O O Hf O Hf O O Hf Hf O Hf O O O O O O Hf O O O O Hf O Hf O O O O O O O O O Sn O O Sn O O O Lu Sn O O O Lu Sn Sn Sn", "tags": "01100001000110100010110101011010010101101011100000010111000111101101010122212111112121121221121211112112222111212221222222221211222111221122111111111111111111111111111", "positions_angstrom": [[4.136, 7.156, 6.657], [8.117, 0.002, 13.674], [5.675, 5.612, 14.56], [8.192, 3.64, 8.976], [0.783, 10.255, 6.309], [3.46, 0.611, 9.341], [5.888, 6.121, 8.876], [2.961, 2.605, 12.398], [10.328, 5.417, 8.254], [1.398, 2.364, 6.803], [1.23, 7.497, 6.228], [3.204, 8.412, 13.885], [9.439, 7.272, 9.854], [1.045, 3.868, 6.379], [5.345, 2.459, 10.513], [9.166, 0.664, 9.174], [3.33, 0.616, 7.734], [4.938, 7.411, 9.273], [6.634, 0.534, 13.037], [4.761, 0.127, 7.195], [8.805, 1.368, 14.224], [9.828, 6.943, 12.469], [5.347, 4.935, 7.854], [2.965, 1.071, 11.889], [4.253, 4.158, 8.763], [5.179, 1.807, 15.716], [7.31, 9.97, 7.41], [1.488, 6.737, 10.177], [8.814, 6.638, 11.276], [4.71, 5.647, 6.538], [8.809, 3.564, 10.476], [0.608, 2.029, 8.184], [0.932, 1.259, 5.674], [0.974, 0.5, 10.317], [3.703, 7.352, 8.216], [5.352, 4.793, 11.464], [5.804, 9.42, 7.479], [7.269, 7.055, 11.628], [6.228, 5.971, 16.146], [8.168, 1.87, 7.029], [10.493, 1.501, 9.568], [9.794, 10.191, 6.906], [3.754, 9.994, 14.303], [9.463, 2.337, 18.593], [3.024, 3.6, 11.094], [0.265, 6.257, 5.785], [1.03, 7.616, 7.858], [5.348, 8.243, 6.41], [2.071, 10.156, 7.328], [5.714, 8.797, 8.982], [7.937, 3.423, 7.402], [10.262, 2.842, 10.423], [8.584, 0.428, 7.653], [2.52, 0.193, 10.605], [4.48, 3.829, 10.383], [2.587, 7.514, 11.087], [6.418, 3.913, 7.225], [10.377, 4.962, 6.692], [2.784, 7.264, 5.8], [4.229, 7.147, 10.7], [2.607, 9.108, 10.826], [8.028, 2.582, 11.471], [1.641, 9.1, 13.756], [0.256, 6.779, 9.023], [8.364, 1.923, 17.433], [3.226, 7.575, 15.246], [2.973, 2.084, 7.104], [8.878, 5.036, 11.067], [0.846, 8.879, 5.458], [0.566, 4.215, 16.787], [8.918, 4.305, 6.447], [8.494, 2.91, 14.602], [3.479, 0.281, 24.478], [10.099, 7.279, 23.014], [5.965, 2.03, 22.714], [8.298, 5.479, 20.391], [5.963, 5.528, 22.721], [6.81, 5.512, 18.936], [7.362, 9.631, 14.877], [9.555, 5.615, 18.741], [5.318, 7.017, 16.992], [9.624, 8.263, 15.7], [0.714, 9.027, 22.722], [1.388, 5.311, 19.795], [0.712, 5.53, 22.728], [0.471, 7.184, 19.242], [3.122, 4.43, 15.485], [2.186, 2.03, 24.106], [5.777, 0.213, 18.811], [8.728, 3.778, 24.483], [8.688, 2.034, 22.519], [4.689, 0.28, 20.88], [7.293, 0.286, 20.171], [3.441, 2.036, 22.522], [5.816, 4.438, 16.756], [10.099, 3.779, 23.011], [3.246, 1.872, 20.377], [2.146, 0.219, 20.24], [0.398, 3.841, 18.797], [8.537, 1.934, 20.453], [5.964, 9.028, 22.719], [6.986, 2.083, 18.296], [9.782, 3.741, 20.78], [3.44, 9.027, 22.526], [3.477, 3.779, 24.481], [8.686, 5.528, 22.526], [2.185, 5.528, 24.111], [3.305, 9.204, 20.479], [6.07, 10.087, 16.903], [8.504, 9.014, 20.315], [2.185, 9.028, 24.109], [8.1, 9.079, 16.797], [8.728, 0.282, 24.473], [8.726, 7.279, 24.484], [7.434, 9.027, 24.107], [7.293, 7.297, 20.6], [10.102, 0.279, 23.006], [6.286, 3.778, 24.532], [3.436, 5.528, 22.524], [7.436, 2.03, 24.103], [3.476, 7.278, 24.479], [4.852, 0.28, 23.008], [6.289, 0.281, 24.532], [1.036, 3.777, 24.538], [3.204, 5.666, 20.454], [7.434, 5.528, 24.109], [6.979, 3.279, 13.995], [5.711, 3.78, 18.985], [1.039, 0.28, 24.532], [1.036, 7.281, 24.542], [6.286, 7.28, 24.535], [4.604, 1.935, 18.868], [4.206, 5.543, 18.759], [9.689, 0.276, 20.902], [4.848, 3.779, 23.007], [8.688, 9.025, 22.524], [4.384, 3.843, 20.746], [9.787, 7.255, 20.931], [0.714, 2.031, 22.719], [4.849, 7.277, 23.008], [7.115, 8.786, 18.64], [5.771, 7.275, 19.104], [4.607, 7.22, 20.852], [1.219, 6.914, 17.45], [9.598, 8.601, 18.634], [9.209, 9.578, 13.01], [1.949, 2.814, 19.278], [2.656, 7.163, 12.643], [4.875, 8.151, 13.284], [7.727, 6.529, 16.239], [2.151, 7.594, 20.248], [10.467, 8.151, 13.851], [8.711, 0.41, 17.06], [0.675, 6.181, 14.781], [1.138, 4.245, 14.757], [4.515, 9.043, 18.898], [1.776, 2.975, 13.394], [7.182, 3.602, 20.44], [9.875, 6.16, 16.455], [6.286, 2.377, 12.248], [4.444, 2.789, 13.192], [8.346, 2.978, 16.236], [9.674, 3.925, 14.262], [3.116, 6.288, 16.699], [4.957, 3.614, 15.049], [5.448, 10.479, 15.024], [5.556, 6.523, 12.492]]}, "structure_after_r2SCAN": {"cell_angstrom": [10.5, 10.5, 30.0], "elements": "Si Si O O Si O O Si O Si Si Si O O O O Si Si O O O O Si O O O O O Si O Si O O O O O Si O Si O Si O O O O O O O O O Si O Si Si Si Si O Si O O O O O Si Si O O O O O O Si O Hf O Hf O O O O O O O O O Hf O Hf Hf O O O O O O Hf Hf O Hf Hf O O O O O O Hf Hf O Hf Hf Hf O O Hf O Hf O O Hf O Hf O O Hf Hf O Hf O O O O O O Hf O O O O Hf O Hf O O O O O O O O O Sn O O Sn O O O Lu Sn O O O Lu Sn Sn Sn", "tags": "01100001000110100010110101011010010101101011100000010111000111101101010122212111112121121221121211112112222111212221222222221211222111221122111111111111111111111111111", "positions_angstrom": [[4.136, 7.156, 6.657], [7.902, -0.139, 13.376], [5.43, 5.275, 14.388], [8.192, 3.64, 8.976], [0.783, 10.255, 6.309], [3.46, 0.611, 9.341], [5.888, 6.121, 8.876], [2.877, 2.408, 12.279], [10.328, 5.417, 8.254], [1.398, 2.364, 6.803], [1.23, 7.497, 6.228], [2.727, 8.428, 13.872], [9.437, 7.222, 9.891], [1.045, 3.868, 6.379], [5.309, 2.439, 10.384], [9.166, 0.664, 9.174], [3.33, 0.616, 7.734], [4.938, 7.411, 9.273], [6.456, 0.324, 12.721], [4.761, 0.127, 7.195], [8.689, 1.166, 13.942], [9.742, 6.732, 12.51], [5.347, 4.935, 7.854], [3.019, 0.883, 11.812], [4.253, 4.158, 8.763], [5.224, 1.194, 15.383], [7.31, 9.97, 7.41], [1.489, 6.654, 10.168], [8.739, 6.543, 11.257], [4.71, 5.647, 6.538], [8.76, 3.492, 10.476], [0.608, 2.029, 8.184], [0.932, 1.259, 5.674], [0.946, 0.495, 10.311], [3.703, 7.352, 8.216], [5.196, 4.772, 11.448], [5.804, 9.42, 7.479], [7.207, 6.995, 11.613], [5.927, 5.566, 15.967], [8.168, 1.87, 7.029], [10.484, 1.51, 9.563], [9.794, 10.191, 6.906], [3.478, 9.886, 13.924], [9.063, 1.745, 18.421], [2.937, 3.445, 11.012], [0.265, 6.257, 5.785], [1.03, 7.616, 7.858], [5.348, 8.243, 6.41], [2.071, 10.156, 7.328], [5.714, 8.797, 8.982], [7.937, 3.423, 7.402], [10.238, 2.831, 10.439], [8.584, 0.428, 7.653], [2.482, 0.121, 10.521], [4.406, 3.788, 10.36], [2.584, 7.494, 11.017], [6.418, 3.913, 7.225], [10.377, 4.962, 6.692], [2.784, 7.264, 5.8], [4.233, 7.167, 10.72], [2.515, 9.037, 10.632], [7.961, 2.466, 11.405], [1.222, 9.114, 13.666], [0.256, 6.779, 9.023], [7.997, 1.369, 17.229], [2.815, 7.663, 15.254], [2.973, 2.084, 7.104], [8.757, 4.95, 11.089], [0.846, 8.879, 5.458], [0.306, 3.526, 16.678], [8.918, 4.305, 6.447], [8.303, 2.636, 14.5], [2.919, -0.269, 24.199], [9.539, 6.728, 22.736], [5.405, 1.479, 22.436], [7.832, 4.965, 20.11], [5.403, 4.978, 22.443], [6.347, 5.005, 18.717], [7.323, 9.377, 14.56], [9.093, 5.059, 18.421], [4.889, 6.487, 16.78], [9.367, 7.754, 15.416], [0.154, 8.477, 22.443], [0.838, 4.836, 19.621], [0.152, 4.98, 22.449], [-0.03, 6.648, 18.954], [3.025, 3.78, 15.46], [1.626, 1.48, 23.828], [5.341, -0.355, 18.422], [8.168, 3.228, 24.204], [8.128, 1.484, 22.24], [4.193, -0.277, 20.624], [6.752, -0.264, 19.901], [2.881, 1.486, 22.244], [5.693, 3.982, 16.539], [9.539, 3.229, 22.732], [2.827, 1.316, 20.096], [1.7, -0.303, 19.836], [-0.076, 3.309, 18.651], [7.983, 1.384, 20.178], [5.404, 8.478, 22.44], [6.599, 1.53, 18.056], [9.254, 3.222, 20.536], [2.88, 8.477, 22.247], [2.917, 3.228, 24.202], [8.126, 4.978, 22.247], [1.625, 4.978, 23.832], [2.82, 8.676, 20.177], [5.743, 9.375, 16.529], [7.994, 8.487, 20.048], [1.625, 8.477, 23.831], [7.77, 8.5, 16.587], [8.168, -0.269, 24.194], [8.166, 6.729, 24.206], [6.874, 8.477, 23.828], [6.782, 6.783, 20.358], [9.542, -0.271, 22.727], [5.726, 3.227, 24.253], [2.876, 4.978, 22.246], [6.876, 1.48, 23.824], [2.916, 6.728, 24.2], [4.292, -0.271, 22.729], [5.729, -0.269, 24.253], [0.476, 3.227, 24.259], [2.708, 5.097, 20.15], [6.874, 4.977, 23.83], [6.826, 3.049, 13.882], [5.246, 3.271, 18.758], [0.479, -0.27, 24.254], [0.476, 6.731, 24.263], [5.726, 6.729, 24.256], [4.176, 1.395, 18.56], [3.75, 4.95, 18.487], [9.152, -0.28, 20.628], [4.288, 3.228, 22.728], [8.128, 8.475, 22.245], [3.939, 3.297, 20.5], [9.266, 6.719, 20.635], [0.154, 1.48, 22.44], [4.289, 6.726, 22.73], [6.647, 8.268, 18.391], [5.287, 6.752, 18.87], [4.08, 6.666, 20.574], [0.753, 6.393, 17.189], [9.096, 8.078, 18.325], [8.95, 9.512, 12.527], [1.53, 2.421, 19.208], [2.626, 7.29, 12.606], [4.958, 7.982, 13.566], [7.398, 6.234, 16.084], [1.677, 7.08, 19.885], [10.031, 8.271, 13.635], [8.336, -0.13, 16.835], [0.991, 5.482, 14.801], [1.06, 3.539, 14.799], [4.063, 8.524, 18.607], [1.587, 2.565, 13.204], [6.686, 3.074, 20.19], [9.641, 5.573, 15.99], [6.186, 2.222, 12.106], [4.338, 2.633, 13.05], [8.085, 2.494, 16.103], [9.46, 3.749, 14.341], [2.609, 5.945, 16.251], [4.842, 3.049, 14.974], [5.274, 9.825, 14.625], [5.543, 6.409, 12.57]]}, "run_times": ["melt and quench of 2 cells with the learned potential PET-MAD, 64 runs (167 atoms): 2,305 to 6,877 s each on 4 vCPUs (AMD EPYC, Intel Xeon).", "r²SCAN relaxation, 128 runs (167 atoms): 154 to 1,148 s each on 16 vCPUs (AMD EPYC, Intel Xeon).", "HSE06 single point, 4 runs (167 atoms): 559 to 958 s each on 16 vCPUs (AMD EPYC, Intel Xeon)."]}